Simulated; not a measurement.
{"formula": "Li2Ga2GeS6", "space_group": "Fdd2", "property": "orbital make-up of the electronic states", "method": {"name": "r²SCAN, with Löwdin's projections of the states", "program": "our DFT code", "known_error": "In our tests on 61 crystals, our DFT code and VASP agreed within 0.05 eV on a centre and 1 point on a share nine times in ten, but another choice of orbitals often changes a share by 10 to 60% of itself, and typically moves a centre by 0.1 eV, or by 0.3 for an early metal's d and 0.7 for a metal's p."}, "notes": ["Our DFT code projects the states on free atoms' orbitals, made orthogonal by Löwdin's method, and our own script averages over energy, so counts and shares are approximate.", "A shell's centre is the mean energy of the middle 80% of its filled states, over all its element's atoms, and its marks are the means around their 10% and 90% points. Its count includes its share of the bonds, so a formally empty shell has one too.", "Energies are from the valence-band top, and states are counted down to −17 eV. A shell may have gaps between its marks, so its centre is a mean and needn't be a level. Weight in a distant band can pull a mark far out, and the centre too.", "The shares of the highest filled and the lowest empty state are means over any states that are degenerate with them. Those within 0.3 eV can differ, since a flatter band nearby can outweigh that state.", "The rest of the states lies in shells that aren't named, such as most elements' outer s, or in no orbital, as between the atoms. Most metals' empty p shells aren't projected on, so their neighbours' counts and shares take in part of that weight.", "The remaining notes are on the crystal's structure and ground state.", "The gap in r²SCAN is typically 20 to 30% too narrow, by our tests."], "values": {"filled_shells": {"Ga 4s": {"electrons_per_atom": 0.9, "centre_eV": -7.24, "lower_mark_eV": -13.1, "upper_mark_eV": -4.0}, "Ga 4p": {"electrons_per_atom": 1.7, "centre_eV": null, "lower_mark_eV": null, "upper_mark_eV": -1.5}, "Ge 4s": {"electrons_per_atom": 1.2, "centre_eV": -9.66, "lower_mark_eV": -14.1, "upper_mark_eV": -6.5}, "Ge 4p": {"electrons_per_atom": 2.1, "centre_eV": null, "lower_mark_eV": null, "upper_mark_eV": -2.4}, "S 3p": {"electrons_per_atom": 4.7, "centre_eV": -2.02, "lower_mark_eV": -5.0, "upper_mark_eV": -0.4}}, "shares_within_0.3_eV_of_the_valence_band_top_percent": {"S 3p": 95, "Ga 4p": 2, "the rest": 3}, "shares_within_0.3_eV_of_the_conduction_band_bottom_percent": {"S 3p": 47, "Ge 4s": 31, "Ga 4p": 6, "Ga 4s": 1, "Ge 4p": 1, "the rest": 14}, "shares_of_the_highest_filled_state_percent": {"S 3p": 95, "Ga 4p": 1, "the rest": 4}, "shares_of_the_lowest_empty_state_percent": {"S 3p": 46, "Ge 4s": 32, "Ga 4p": 8, "Ga 4s": 1, "the rest": 12}}, "structure": {"cell": {"a": 12.245, "b": 22.861, "c": 6.861}, "sites": [["Li", "16b", 0.0824, 0.2035, 0], ["Ga", "16b", 0.1108, 0.1161, 0.5563], ["Ge", "8a", 0, 0, 0.2645], ["S", "16b", 0.0574, 0.427, 0.5796], ["S", "16b", 0.067, 0.3685, 0.1062], ["S", "16b", 0.1022, 0.2735, 0.692]], "relaxed_in": "r²SCAN", "starting_structure": "a calculated one from the Materials Project"}, "ground_state": {"method": "r²SCAN", "program": "our DFT code", "energy_above_hull_meV_per_atom": 33, "magnetic_order": "none"}, "notes_on_the_results": {"notes": ["Part of Ga 4p lies far down, among the s bands, which pull its lower mark down to −12.6 eV, and can pull its centre too, which comes out at −5.74 eV, so neither is given as a value.", "Part of Ge 4p lies far down, among the s bands, which pull its lower mark down to −12.5 eV, and can pull its centre too, which comes out at −6.01 eV, so neither is given as a value."]}, "run_times": {"this_property": ["Our DFT code, r²SCAN single point with density of states (22 atoms, 5×5×5 k-mesh, 10×10×10 k-mesh for the density of states): 1.9 min on 16 vCPUs (AMD EPYC)."]}}